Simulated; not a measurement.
{"formula": "BiRhS", "space_group": "P2_13", "property": "point defect", "of": {"defect": "P on S's site"}, "method": {"name": "HSE06 supercell at one k-point, with the atoms held where r²SCAN left them after a search in PBEsol, and corrected for its size", "program": "VASP 6.6.1, with our DFT code for the band gap and the permittivities, our DFT code for the step to the valence-band top, and pydefect 0.10.1 for the correction", "known_error": "Only two deep acceptors' levels were checked, which were 0.06 and 0.13 eV deeper than measured. Any check of this hybrid's levels against measurement, here or in the notes, used r²SCAN's step from the supercell's highest filled level to the valence-band top. None was repeated with the hybrid's own step, which is used here. That step is calculated in our DFT code, and is taken to be the same in VASP."}, "notes": ["Charges from +1 to −1 were calculated, in a supercell of 48 atoms whose images lie 10.7 Å apart. There, at one mean-value k-point, away from Γ, VASP relaxed six defect structures with PBEsol, and then, with r²SCAN, the best at each charge that the defect held. A relaxation stops, often at its first step in the second functional, once it is predicted to gain under 4 meV more in the first or 8 meV in the second, and that gain is counted. One that runs out of steps may have up to 50 meV left. The size correction (after Kumagai and Oba) uses a static permittivity of 32.", "This method can miss carriers that trap themselves on low-spin Co in its oxides, so it may miss one on Rh here, and a shallow level may in truth be deep.", "Only the nearest neighbours are listed, so longer bonds may be left out.", "A shallow level's depth isn't the hybrid's own, since the model takes its mass and permittivity from the study in r²SCAN.", "The remaining notes are on the crystal's structure and ground state.", "Without spin–orbit coupling, the gap in r²SCAN of a compound of Pb, Bi or Po can be far wider than the real one, as it is in PbTe and Bi₂Te₃.", "With spin–orbit coupling a gap in r²SCAN is usually too narrow, so it needn't be nearer the real one than the gap without."], "caution": "Some of these results are doubtful; see the notes after them.", "structure": {"cell": {"a": 6.183}, "sites": [["Bi", "4a", 0.3723, 0.3723, 0.3723], ["Rh", "4a", 0.0205, 0.0205, 0.0205], ["S", "4a", 0.6185, 0.6185, 0.6185]], "relaxed_in": "r²SCAN", "starting_structure": "a calculated one from the Materials Project"}, "values": {"host_band_gap_eV": 0.94, "stable_charges": null, "transition_levels": [{"charges": "0/-1", "above_valence_band_eV": 0.0, "below_conduction_band_eV": 0.94, "kind": "shallow acceptor"}]}, "ground_state": {"method": "r²SCAN", "program": "our DFT code", "energy_above_hull_meV_per_atom": 0, "magnetic_order": "none"}, "notes_on_the_results": {"notes": ["VASP then ran HSE06 on two of the defect's structures and on the perfect cell, with the atoms held. Those are the states that were stable in r²SCAN or might become so, and the hybrid hasn't tested any other charge. The valence-band top is the perfect cell's highest level, moved by HSE06's own step from its k-point to the true top, and the gap of 0.9 eV is HSE06's by our DFT code. These values leave out spin–orbit coupling, which narrows the ground state's gap by 0.14 eV. The step from the perfect cell's highest filled level to the valence-band top is 0.35 eV, by two HSE06 runs in our DFT code on r²SCAN's structures: the perfect supercell at its one k-point, and the crystal's own cell on a k-mesh. Having only one k-point shifts that level, usually downwards through the exact exchange, and counting the step from it cancels that error.", "The level (0/−1) is shallow: no deeper state of its hole was found, and a hydrogen-like model with a calculated band mass of 0.46 free-electron masses binds it by under 0.01 eV.", "Counting from the valence-band top, the study from r²SCAN's energies, in the same gap, has (0/−1) shallow, under 0.01 eV from the valence-band top by a hydrogen-like model.", "At a charge of −1, it has 3 Rh at 2.41 Å and 1 Bi at 2.63 Å, where S had 3 Rh at 2.47 Å and 1 Bi at 2.64 Å.", "In HSE06 some of the charge is in a band at a charge of 0, so that state is left out.", "These further numbers aren't settled. A state at a charge of 0 isn't counted, since some of the charge is in a band. If it is counted, then by HSE06's own states, at 0 and −1, (0/−1) lies 0.03 eV above the valence-band top. The energy of so spread a hole depends on the cell. At its one k-point, the perfect crystal's highest filled level lies 0.35 eV below the valence-band top, and the hole gains up to 0.14 eV by exchange with itself.", "This study doesn't settle the stable charges, so no value is given for them."]}, "run_times": {"this_property": ["Our DFT code, HSE06 single point with band energies (12 atoms, 54 k-points, bands at 4 k-points): 71 s on 16 vCPUs (AMD EPYC).", "Our DFT code, HSE06 single point (12 atoms, 54 k-points): 29 s on 16 vCPUs (AMD EPYC).", "Our DFT code, r²SCAN single point with band energies (12 atoms, 5×5×5 k-mesh, bands at 4 k-points): 12 s on 4 vCPUs (AMD EPYC).", "Our DFT code, r²SCAN DFPT Γ-point phonons, permittivity and Born charges with their ground state (12 atoms, 5×5×5 k-mesh, further k-points of its own for the field's response): 50 s on 16 vCPUs (AMD EPYC).", "pydefect, finite-size charge corrections, 6 runs: 2 to 3 s each on 4 vCPUs, summing to 13 s.", "Our DFT code, HSE06 single point of the perfect supercell for the step to the valence-band top (48 atoms, 1 k-point): 71 s on 16 vCPUs (Intel Xeon).", "Our DFT code, HSE06 single point with band edges for the step to the valence-band top (12 atoms, 64 k-points): 2.8 min on 16 vCPUs (Intel Xeon).", "Its runs, timed or not, include those on the perfect crystal, and the semilocal search for the defect's structures."]}}